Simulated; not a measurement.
{"conductor": "Cu (fcc)", "boundary": "Σ11 (113)[1-10] symmetric tilt boundary", "disorientation_deg": 50.5, "guest": "Al", "series": ["The resistance that guests add to the Σ11 (113)[1-10] symmetric tilt boundary of Cu (fcc)", "The resistance that Al adds to conductors' grain boundaries"], "method": "Landauer transmission at zero bias between two semi-infinite perfect crystals, from plane-wave PAW DFT in our DFT code, in r²SCAN, PBEsol and LAK (the meta-GGA of Lebeda, Aschebrock and Kümmel), all on one structure. The junction's potential comes from a slab of 90 atoms, with about 15 Å or more of each crystal, k-points that span 38 Å or more, a Gaussian smearing of 0.1 eV and no search for lower electronic states. Each crystal's potential comes from a bulk run of its own. The plane waves fade out smoothly around 450 eV in r²SCAN, 360 eV in PBEsol and 570 eV in LAK. The conductance per area, G, is averaged over the electrons' energies at 300 K, with the atoms at rest, and is summed over 2,999 inequivalent k-points in r²SCAN, which the program refined. With G₁ and G₂ the perfect crystals' ballistic conductances, the specific resistance is 1/G − (1/G₁ + 1/G₂)/2, a formula that takes the arriving electrons' directions to be randomised. 1 fΩ m² is 10⁻¹⁵ Ω m². Those sizes and methods are of the cell with 4.72 guests per nm². The clean boundary has the same cutoffs, in its own repeat.", "structure_found_by": "The clean boundary is flat, ordered and at 0 K. 2,376 trials on interatomic potentials, ranked by the learned potential PET-MAD, proposed its forms. r²SCAN relaxed the best in a periodic bicrystal, whose boundaries are about 12 Å apart, and this is the lowest that ended soundly, or the simplest that ties with it. It was then set between two perfect crystals at r²SCAN's lattice, which were held at the offset of that bicrystal's grains, and r²SCAN relaxed the 18 Å between them again, in a slab with about 7 Å or more of each. At 1.18 guests per nm², a learned potential proposed the guest's sites, r²SCAN relaxed 4 of them, and the lowest sound one was taken. Each denser cell starts from that site in a smaller repeat, with no new search, so it needn't be the lowest form at its coverage, and whether it would form wasn't calculated. Every cell was relaxed as a bicrystal with guests at one of its two boundaries, whose grains could part and slide, and then between perfect crystals as the clean one was. The guests are an ordered array, and not a random one. The dilute guest had no moment over 0.1 μB, so no cell has spin.", "tests": "On 15 ordered grain boundaries in 11 conductors, 25 Å of each crystal in the slab changed the resistance by at most 0.5%. Relaxing a region about 10 Å thicker around each of those boundaries changed its resistance by at most 2%. As a second code, SIESTA with TBtrans repeated 200 of our smaller ordered boundaries in PBEsol, on the same structures and by the same formula. Of those, 95 had a guest, and 183 were drawn at random. It gave no result on 2 more. Our DFT code's whole resistance differed from SIESTA's by a median 1.3%, and by at most 20%. In seven null tests, in which the guest was the host's own atom in a shaken supercell, the resistance came within 1.5% of the clean boundary's, and our margin for a real change is twice that. Without the refined run, what the guests add in the main method moved by a median 0.2% of the clean boundary's resistance, and by at most 3%, in 51 cells of 19 cases. A null test at copper's coherent twin was then 3.6% off, so without that run the margin is 7% at a boundary that reflects under a tenth.", "lab_check": "We found no usable measurement of what a known amount of an impurity adds to a boundary's resistance. On elemental metals' clean boundaries this method missed its lab check, as in earlier studies, since real polycrystals resisted up to several times as much.", "the_dilute_site": {"about": "In r²SCAN, PBEsol and RPBE, on r²SCAN's structures, scaled to each method's lattice, at a fixed length and at 0 K. A negative energy favours the boundary over the guest's lowest site in the bulk. In 20 tests, twice the area moved such an energy by about 0.04 eV on average (3 to 6% of the mean size), and by 0.2 eV at most. The lab check above isn't of these energies.", "sort": "in place of Cu", "distance_from_the_boundary's_plane_A": 0.0, "segregation_energy_eV": {"r²SCAN": -0.1, "PBEsol": -0.12, "RPBE": -0.06}}, "by_coverage": [{"guests_per_nm2": 1.18, "guests'_spacing_along_their_rows_and_between_those_A": [9.8, 8.7], "doubts": ["Some of these results are doubtful; see the notes after them."], "results": {"r²SCAN": {"specific_resistance_fOhm_m2": 0.0805, "conductance_per_fOhm_m2": 1.039, "perfect_crystal's_ballistic_conductance_per_fOhm_m2": 1.13, "percent_of_channels_reflected": 8.37, "program's_estimate_of_the_k_sum's_error_in_the_conductance_percent": 0.4}, "PBEsol": {"specific_resistance_fOhm_m2": 0.0784, "conductance_per_fOhm_m2": 1.043, "perfect_crystal's_ballistic_conductance_per_fOhm_m2": 1.14, "percent_of_channels_reflected": 8.18, "program's_estimate_of_the_k_sum's_error_in_the_conductance_percent": 0.3}, "LAK": {"specific_resistance_fOhm_m2": 0.085, "conductance_per_fOhm_m2": 1.033, "perfect_crystal's_ballistic_conductance_per_fOhm_m2": 1.13, "percent_of_channels_reflected": 8.78, "program's_estimate_of_the_k_sum's_error_in_the_conductance_percent": 0.3}}, "clean_boundary's_specific_resistance_fOhm_m2": {"r²SCAN": 0.065, "PBEsol": 0.0651, "LAK": 0.067}, "added_resistance_fOhm_m2": {"r²SCAN": 0.0155, "PBEsol": 0.0133, "LAK": 0.018}, "added_as_percent_of_the_clean": {"r²SCAN": 24, "PBEsol": 20, "LAK": 27}, "agreement": "All 3 methods with a value have it raise the resistance, by 20% to 27%.", "in_r²SCAN": {"guest's_neighbours_within_1.25_times_its_shortest_bonds_A": {"Cu": [2.54, 2.54, 2.58, 2.58, 2.59, 2.59, 2.59, 2.59, 2.61, 2.61, 2.61, 2.61]}, "widening_over_the_clean_boundary_A": 0.03, "grains'_slide_from_the_start_A": 0.0, "largest_change_in_a_distance_under_3.5_A_from_the_start_A": 0.01, "guest's_Bader_charge_e": 1.62}, "notes_on_the_results": {"doubts": ["In r²SCAN and PBEsol and LAK this cell or the clean one lacks the second, refined self-consistent run, so their difference is less sure."]}}, {"guests_per_nm2": 3.14, "guests'_spacing_along_their_rows_and_between_those_A": [5.7, 5.6], "doubts": ["Some of these results are doubtful; see the notes after them."], "results": {"r²SCAN": {"specific_resistance_fOhm_m2": 0.123, "conductance_per_fOhm_m2": 0.9955, "perfect_crystal's_ballistic_conductance_per_fOhm_m2": 1.13, "percent_of_channels_reflected": 12.2, "program's_estimate_of_the_k_sum's_error_in_the_conductance_percent": 0.3}, "PBEsol": {"specific_resistance_fOhm_m2": 0.119, "conductance_per_fOhm_m2": 1.001, "perfect_crystal's_ballistic_conductance_per_fOhm_m2": 1.14, "percent_of_channels_reflected": 11.9, "program's_estimate_of_the_k_sum's_error_in_the_conductance_percent": 0.3}, "LAK": {"specific_resistance_fOhm_m2": 0.13, "conductance_per_fOhm_m2": 0.9862, "perfect_crystal's_ballistic_conductance_per_fOhm_m2": 1.13, "percent_of_channels_reflected": 12.9, "program's_estimate_of_the_k_sum's_error_in_the_conductance_percent": 0.4}}, "clean_boundary's_specific_resistance_fOhm_m2": {"r²SCAN": 0.065, "PBEsol": 0.0651, "LAK": 0.067}, "added_resistance_fOhm_m2": {"r²SCAN": 0.0578, "PBEsol": 0.0538, "LAK": 0.0634}, "added_as_percent_of_the_clean": {"r²SCAN": 89, "PBEsol": 83, "LAK": 95}, "agreement": "All 3 methods with a value have it raise the resistance, by 83% to 95%.", "in_r²SCAN": {"guest's_neighbours_within_1.25_times_its_shortest_bonds_A": {"Cu": [2.54, 2.54, 2.57, 2.57, 2.59, 2.59, 2.59, 2.59, 2.61, 2.61, 2.61, 2.61]}, "widening_over_the_clean_boundary_A": 0.05, "grains'_slide_from_the_start_A": 0.0, "largest_change_in_a_distance_under_3.5_A_from_the_start_A": 0.09, "guest's_Bader_charge_e": 1.61}, "notes_on_the_results": {"doubts": ["In r²SCAN and PBEsol and LAK this cell or the clean one lacks the second, refined self-consistent run, so their difference is less sure."]}}, {"guests_per_nm2": 4.72, "guests'_spacing_along_their_rows_and_between_those_A": [4.4, 4.8], "doubts": ["Some of these results are doubtful; see the notes after them."], "results": {"r²SCAN": {"specific_resistance_fOhm_m2": 0.165, "conductance_per_fOhm_m2": 0.9551, "perfect_crystal's_ballistic_conductance_per_fOhm_m2": 1.13, "percent_of_channels_reflected": 15.8, "program's_estimate_of_the_k_sum's_error_in_the_conductance_percent": 0.2}, "PBEsol": {"specific_resistance_fOhm_m2": 0.159, "conductance_per_fOhm_m2": 0.9628, "perfect_crystal's_ballistic_conductance_per_fOhm_m2": 1.14, "percent_of_channels_reflected": 15.3, "program's_estimate_of_the_k_sum's_error_in_the_conductance_percent": 0.2}, "LAK": {"specific_resistance_fOhm_m2": 0.177, "conductance_per_fOhm_m2": 0.9427, "perfect_crystal's_ballistic_conductance_per_fOhm_m2": 1.13, "percent_of_channels_reflected": 16.7, "program's_estimate_of_the_k_sum's_error_in_the_conductance_percent": 0.2}}, "clean_boundary's_specific_resistance_fOhm_m2": {"r²SCAN": 0.065, "PBEsol": 0.0651, "LAK": 0.067}, "added_resistance_fOhm_m2": {"r²SCAN": 0.1, "PBEsol": 0.0936, "LAK": 0.11}, "added_as_percent_of_the_clean": {"r²SCAN": 154, "PBEsol": 144, "LAK": 164}, "agreement": "All 3 methods with a value have it raise the resistance, by 144% to 164%.", "in_r²SCAN": {"guest's_neighbours_within_1.25_times_its_shortest_bonds_A": {"Cu": [2.53, 2.53, 2.57, 2.57, 2.6, 2.6, 2.61, 2.61, 2.61, 2.61, 2.62, 2.62]}, "widening_over_the_clean_boundary_A": 0.09, "grains'_slide_from_the_start_A": 0.0, "largest_change_in_a_distance_under_3.5_A_from_the_start_A": 0.07, "guest's_Bader_charge_e": 1.6}, "notes_on_the_results": {"doubts": ["In r²SCAN and PBEsol and LAK this cell or the clean one lacks the second, refined self-consistent run, so their difference is less sure."]}}], "the_boundary": {"about": "In r²SCAN, for the clean boundary in the periodic bicrystal. A bond joins atoms within 3.05 Å. An atom is disturbed if its neighbours lie, as a root mean square, over a tenth of the shortest bond from their places in either grain.", "lattice_constants_A": [3.576, 3.576, 3.576], "energy_J_m2": 0.348, "excess_volume_A3_per_A2": 0.14, "repeat's_area_A2": 10.6, "the_boundary's_plane_is": "a mirror", "disturbed_atoms_per_nm2": 28.3, "net_bonds_missing_per_nm2": 9.4, "shortest_distances_A": {"bicrystal": {"Cu–Cu": 2.39}, "bulk": {"Cu–Cu": 2.53}}}, "structure_at_4.72_guests_per_nm2": {"guest's_place_among_the_atoms_between_counted_from_0": 17, "repeat_in_the_plane_A": [[5.0567, 0.0, 0.0], [-1.2642, 4.1928, 0.0]], "lower_crystal": {"fills_the_heights_below_A": 2.776, "vectors_A": [[-2.5284, 0.0, 0.0], [1.2642, -4.1928, 0.0], [1.2642, -1.9058, 1.0781]], "atoms_A": [["Cu", 4.431, 3.241, 6.549]]}, "atoms_between_A": [["Cu", 3.167, 0.572, 3.311], ["Cu", 0.639, 0.572, 3.31], ["Cu", 3.167, 2.859, 4.391], ["Cu", 0.639, 2.858, 4.392], ["Cu", 4.432, 0.951, 5.469], ["Cu", 1.903, 0.952, 5.469], ["Cu", -0.626, 3.239, 6.543], ["Cu", 1.903, 3.238, 6.544], ["Cu", 3.168, 1.338, 7.633], ["Cu", 0.638, 1.338, 7.636], ["Cu", 0.639, 3.625, 8.691], ["Cu", 3.166, 3.619, 8.692], ["Cu", 4.429, 1.708, 9.81], ["Cu", 1.906, 1.713, 9.816], ["Cu", -0.629, 3.973, 10.844], ["Cu", 1.904, 3.988, 10.852], ["Cu", 3.17, 2.077, 12.065], ["Al", 0.642, 2.042, 12.065], ["Cu", 1.908, 3.988, 13.278], ["Cu", -0.626, 3.973, 13.286], ["Cu", 1.908, 1.713, 14.314], ["Cu", 4.432, 1.708, 14.32], ["Cu", 3.169, 3.618, 15.438], ["Cu", 0.642, 3.625, 15.439], ["Cu", 0.641, 1.338, 16.494], ["Cu", 3.17, 1.338, 16.497], ["Cu", 1.906, 3.237, 17.586], ["Cu", -0.622, 3.238, 17.587], ["Cu", 4.435, 0.951, 18.661], ["Cu", 1.906, 0.952, 18.661], ["Cu", 3.17, 2.858, 19.739], ["Cu", 0.642, 2.858, 19.738], ["Cu", 3.17, 0.572, 20.819], ["Cu", 0.642, 0.572, 20.82]], "upper_crystal": {"fills_the_heights_above_A": 21.354, "vectors_A": [[2.5284, 0.0, 0.0], [-1.2642, 4.1928, 0.0], [-1.2642, 1.9058, 1.0781]], "atoms_A": [["Cu", 4.435, 3.241, 17.581]]}}, "run_times": ["r²SCAN relaxation between two leads, in our DFT code (29 atoms): 22 s on 16 vCPUs (AMD EPYC).", "r²SCAN relaxation of a bicrystal and its third vector, in our DFT code (176 atoms): 121 s on 32 vCPUs (AMD EPYC).", "r²SCAN relaxation of a bicrystal and its third vector, in our DFT code (176 atoms): 11 s on one H200.", "r²SCAN relaxation between two leads, in our DFT code, 3 runs (58 to 232 atoms): 40 to 272 s each on 32 vCPUs (AMD EPYC, Intel Xeon).", "r²SCAN transmission in our DFT code (360 atoms): 1,065 s on one H100.", "PBEsol transmission in our DFT code (360 atoms): 949 s on one H100.", "LAK transmission in our DFT code (360 atoms): 1,238 s on one H100.", "r²SCAN transmission in our DFT code (45 atoms): 321 s on 16 vCPUs (AMD EPYC).", "PBEsol transmission in our DFT code (45 atoms): 476 s on 16 vCPUs (Intel Xeon).", "LAK transmission in our DFT code (45 atoms): 633 s on 16 vCPUs (AMD EPYC).", "r²SCAN relaxation of a bicrystal and its third vector, in our DFT code, 4 runs (44 to 66 atoms): 45 to 84 s each on 16 vCPUs (AMD EPYC, Intel Xeon).", "r²SCAN transmission in our DFT code, 2 runs (90 to 135 atoms): 1,578 to 1,724 s each on 32 vCPUs (AMD EPYC).", "PBEsol transmission in our DFT code, 2 runs (90 to 135 atoms): 1,409 to 5,974 s each on 32 vCPUs (AMD EPYC, Intel Xeon).", "LAK transmission in our DFT code, 2 runs (90 to 135 atoms): 5,147 to 5,173 s each on 32 vCPUs (Intel Xeon)."]}